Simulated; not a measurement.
{"formula": "Na3SmMn3O3(AsO4)3", "space_group": "P6_3/m", "property": "band gap", "method": {"name": "HSE06, without phonons or spin–orbit coupling", "program": "our DFT code", "known_error": "In our tests on 44 magnetic insulators of 3d metals, HSE06 missed the measured gap, mostly an edge of absorption, by 0.7 eV on average, and was usually too wide."}, "notes": ["The least direct gap is taken within one spin.", "Real 4f levels can lie within the gap, and absorb light below it.", "Excitations within a partly filled d shell can absorb light far below this gap.", "The remaining notes are on the crystal's structure and ground state.", "Sm is calculated as trivalent, with its 4f electrons held in the core, so their moment and levels are left out. Its PAW file is pslibrary's, regenerated with an added f projector that was set by agreement with VASP.", "Sm's empty 4f level may really lie below the conduction band, and narrow the gap.", "r²SCAN+U can choose the wrong magnetic order, or give one to a crystal that really has none."], "structure": {"cell": {"a": 11.114, "c": 6.005}, "sites": [["Na", "6h", 0.1024, 0.2628, 0.25], ["Sm", "2c", "1/3", "2/3", 0.25], ["Mn", "6g", 0.5, 0, 0], ["As", "6h", 0.3993, 0.2134, 0.25], ["O", "6h", 0.0868, 0.6136, 0.25], ["O", "6h", 0.2294, 0.1532, 0.25], ["O", "6h", 0.4164, 0.0707, 0.25], ["O", "12i", 0.1754, 0.4837, 0.5199]], "relaxed_in": "r²SCAN+U (U = 1.7 eV on Mn)", "starting_structure": "a measured one from the Crystallography Open Database"}, "values": {"band_gap_eV": 3.06, "gap_type": "indirect", "valence_top_at": "K", "conduction_bottom_at": "H", "least_direct_gap_eV": 3.16, "least_direct_gap_at": "H", "sizes_of_the_largest_moments_within_atomic_spheres_μB": {"Mn": 3.33}}, "ground_state": {"method": "r²SCAN+U", "program": "our DFT code", "energy_above_hull_meV_per_atom": 0, "band_gap_eV": 1.55, "magnetic_order_without_4f_moments": "ferromagnetic"}, "notes_on_the_results": {"notes": ["Both edges belong to the majority spin."]}, "run_times": {"this_property": ["Our DFT code, HSE06 single point with band energies (50 atoms, 16 k-points, bands at 3 k-points, spin-polarised): 11 min on 32 vCPUs (AMD EPYC)."]}}